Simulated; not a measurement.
{"formula": "Mg2RhIrO8", "space_group": "Cmmm", "property": "phonon spectrum", "method": {"name": "harmonic phonons by finite displacements in r²SCAN", "program": "The DFT code for the forces and phonopy 4.13 for the dynamical matrices, with our own scripts for the force constants, their interpolation and the sums", "known_error": "In our tests on crystals that r²SCAN makes magnetic metals, the highest optical frequency at Γ, without any longitudinal shift, was typically 4% from the measured one and at worst 19% (12 crystals), but it gave a stable ferromagnet (hcp Co) a large imaginary mode in two programs. Those tests had phonopy's usual interpolation, and not this one, which hasn't been tested against measurement. It's least sure for the softest sound waves, which it can make too stiff or too soft, and so for the displacements, above all in layers, chains or molecules."}, "notes": ["The force constants are from frozen waves at 6 distinct wavevectors, on a superlattice that is at least 9 Å across. One further wave was calculated apart, and the interpolation doesn't use it.", "The electrons are smeared by 0.15 eV, which weakens any anomaly that comes from the Fermi surface.", "On a superlattice under 10 Å across the displacements may be off by 5% or more, since it has few of the long waves on which they rest.", "The sums over the modes are given whether or not the crystal survives to each temperature, and leave out anharmonicity, thermal expansion, the electrons' part and the spins' part.", "The k-points can move a metal's low modes far: in our tests a denser mesh raised one by half in one metal, and made a large imaginary one real in another.", "The spectrum is that of this magnetic state, and weak moments that the real metal lacks could hide an instability.", "An instability that the Fermi surface causes between the calculated wavevectors could be missed, as could a weak one to a uniform strain.", "The Debye temperature is that of a Debye spectrum with the same mean frequency, and can lie far from the usual one, which rests on the sound waves.", "Wavevectors q are in the reciprocal axes of the conventional cell.", "The values leave out spin–orbit coupling.", "The remaining notes are on the crystal's structure and ground state.", "Without a U, r²SCAN can turn an insulating oxide or halide with moments into a metal.", "The magnetic orders were compared without spin–orbit coupling, which is strong on Rh, and can change which is lowest.", "r²SCAN can give a metal moments that are too large, or that the real one lacks, and can choose the wrong order."], "caution": "Some of these results are doubtful; see the notes after them.", "structure": {"cell": {"a": 6.406, "b": 6.575, "c": 6.143}, "sites": [["Mg", "4k", 0, 0, 0.2458], ["Rh", "2b", 0.5, 0, 0], ["Ir", "2c", 0.5, 0, 0.5], ["O", "4g", 0.2116, 0, 0], ["O", "4h", 0.2158, 0, 0.5], ["O", "8n", 0, 0.3124, 0.2559]], "relaxed_in": "r²SCAN", "starting_structure": "a calculated one from the Alexandria database"}, "values": {"has_imaginary_modes": false, "highest_frequency_cm-1": 816, "optical_frequencies_at_gamma_cm-1": [117, 161, 183, 192, 215, 274, 274, 276, 296, 301, 317, 321, 334, 368, 391, 391, 403, 408, 427, 457, 478, 505, 510, 556, 558, 591, 618, 642, 666, 674, 699, 733, 794], "frequencies_at_zone_boundary_cm-1": {"q = (1, 0, 0)": [60, 67, 91, 153, 165, 191, 194, 209, 258, 260, 279, 282, 286, 315, 320, 337, 387, 393, 394, 400, 402, 420, 429, 499, 513, 528, 546, 550, 588, 653, 658, 672, 682, 709, 741, 768], "q = (1/2, 1/2, 0)": [72, 115, 138, 165, 184, 185, 206, 222, 256, 268, 271, 278, 301, 302, 315, 320, 349, 378, 395, 406, 416, 453, 459, 473, 507, 511, 549, 556, 590, 628, 651, 670, 674, 719, 748, 816], "q = (0, 0, 1/2)": [92, 103, 115, 131, 187, 188, 202, 218, 228, 236, 279, 297, 308, 316, 322, 322, 349, 353, 381, 425, 436, 456, 456, 462, 495, 541, 545, 599, 606, 634, 634, 644, 650, 693, 758, 788], "q = (1, 0, 1/2)": [107, 111, 135, 138, 177, 195, 209, 228, 239, 241, 253, 259, 275, 308, 331, 359, 362, 376, 381, 395, 420, 433, 455, 478, 509, 510, 554, 592, 615, 633, 653, 663, 683, 703, 744, 770], "q = (1/2, 1/2, 1/2)": [117, 132, 143, 157, 175, 210, 212, 214, 268, 279, 281, 286, 306, 306, 317, 322, 349, 351, 351, 391, 408, 422, 475, 478, 507, 536, 544, 599, 604, 617, 640, 647, 684, 724, 768, 797]}, "dispersion_cm-1": {"(ζ, 0, 0)": {"ζ = 0": [0, 0, 0, 117, 161, 183, 192, 215, 274, 275, 276, 296, 301, 317, 321, 334, 368, 391, 391, 403, 408, 427, 457, 478, 505, 510, 556, 558, 591, 618, 642, 666, 674, 699, 733, 794], "ζ = 1/2*": [59, 72, 129, 173, 181, 183, 205, 219, 265, 266, 276, 280, 297, 302, 309, 351, 354, 361, 389, 403, 420, 441, 460, 485, 511, 517, 547, 551, 589, 617, 664, 672, 672, 704, 743, 806], "ζ = 1": [60, 67, 91, 153, 165, 191, 194, 209, 258, 260, 279, 282, 286, 315, 320, 337, 387, 393, 394, 400, 402, 420, 429, 499, 513, 528, 546, 550, 588, 653, 658, 672, 682, 709, 741, 768]}, "(0, ζ, 0)": {"ζ = 0": [0, 0, 0, 117, 161, 183, 192, 215, 274, 275, 276, 296, 301, 317, 321, 334, 368, 391, 391, 403, 408, 427, 457, 478, 505, 510, 556, 558, 591, 618, 642, 666, 674, 699, 733, 794], "ζ = 1/2*": [54, 56, 128, 165, 178, 185, 188, 192, 263, 266, 278, 281, 294, 305, 340, 354, 355, 388, 389, 399, 417, 430, 432, 490, 509, 509, 553, 562, 591, 640, 657, 662, 670, 709, 744, 793], "ζ = 1": [60, 67, 91, 153, 165, 191, 194, 209, 258, 260, 279, 282, 286, 315, 320, 337, 387, 393, 394, 400, 402, 420, 429, 499, 513, 528, 546, 550, 588, 653, 658, 672, 682, 709, 741, 768]}, "(0, 0, ζ)": {"ζ = 0": [0, 0, 0, 117, 161, 183, 192, 215, 274, 275, 276, 296, 301, 317, 321, 334, 368, 391, 391, 403, 408, 427, 457, 478, 505, 510, 556, 558, 591, 618, 642, 666, 674, 699, 733, 794], "ζ = 1/4*": [44, 59, 108, 141, 163, 164, 211, 215, 250, 256, 288, 289, 298, 320, 320, 329, 366, 375, 379, 418, 426, 427, 460, 472, 495, 532, 544, 583, 597, 625, 645, 652, 658, 696, 746, 792], "ζ = 1/2": [92, 103, 115, 131, 187, 188, 202, 218, 228, 236, 279, 297, 308, 316, 322, 322, 349, 353, 381, 425, 436, 456, 456, 462, 495, 541, 545, 599, 606, 634, 634, 644, 650, 693, 758, 788]}}, "density_of_states": {"bin_width_cm-1": 50, "percent_of_modes": [0, 3, 6, 9, 6, 12, 9, 10, 7, 5, 8, 5, 5, 7, 4, 3, 1]}, "mean_frequency_cm-1": 403, "mean_frequency_by_element_cm-1": {"Mg": 314, "Rh": 260, "Ir": 206, "O": 467}, "debye_temperature_of_the_mean_frequency_K": 773, "widest_gap_cm-1": 9, "branch_groups": [{"branches": 33, "range_cm-1": [0, 684], "kinetic_energy_percent": {"O": 64, "Mg": 18}}, {"branches": 1, "range_cm-1": [693, 724], "kinetic_energy_percent": {"O": 95}}, {"branches": 2, "range_cm-1": [733, 816], "kinetic_energy_percent": {"O": 94}}], "zero_point_energy_meV_per_atom": 74.9, "vibrational_free_energy_meV_per_atom": {"50 K": 75, "100 K": 74, "200 K": 67, "298 K": 54, "600 K": -20, "1000 K": -174}, "vibrational_entropy_J_per_K_mol_atoms": {"50 K": 0.7, "100 K": 3.1, "200 K": 9.7, "298 K": 16.0, "600 K": 30.5, "1000 K": 42.5}, "isochoric_heat_capacity_J_per_K_mol_atoms": {"50 K": 1.7, "100 K": 5.9, "200 K": 13.6, "298 K": 18.0, "600 K": 22.8, "1000 K": 24.1}, "isochoric_specific_heat_at_298_K_J_per_g_K": 0.459, "mean_on_site_force_constant_N_per_m": {"Mg": 153, "Rh": 564, "Ir": 777, "O": 238}, "rms_displacement_along_one_axis_at_298_K_Å": {"Mg": 0.073, "Rh": 0.055, "Ir": 0.053, "O": 0.076}, "rms_displacement_along_one_axis_at_0_K_Å": {"Mg": 0.05, "Rh": 0.03, "Ir": 0.025, "O": 0.054}, "rms_displacement_by_axis_at_298_K_Å": {"Mg": {"a": 0.077, "b": 0.074, "c": 0.067}, "Rh": {"a": 0.054, "b": 0.058, "c": 0.053}, "Ir": {"a": 0.054, "b": 0.056, "c": 0.049}, "O": {"a": 0.076, "b": 0.082, "c": 0.07}}}, "ground_state": {"method": "r²SCAN", "program": "dft", "energy_above_hull_meV_per_atom": 100, "magnetic_order": "ferromagnetic", "kind_of_order_is_decided_in_this_method": false}, "notes_on_the_results": {"notes": ["For the interpolation, each force constant is shared among its pair's periodic images, with weights that fall as the seventh power of their distance, and the shares are then adjusted to meet Born and Huang's conditions of rotational invariance and zero stress. That leaves the modes at the superlattice's own wavevectors as they were calculated.", "Calculated apart, the lowest mode is 32 cm⁻¹ at q = (0, 1/3, 0), where the interpolation gives 40.", "The zone's boundary is listed only where a wave doubles the cell. The softest mode there has 48% of its kinetic energy on Ir, 21% on Rh, 19% on O and 12% on Mg, and moves the atoms mostly along a.", "It's calculated as a metal, without LO–TO splitting, so if the real crystal has a gap, the top of each band of modes may be too low.", "The forces are those of its calculated ferromagnetic order at 0 K.", "The dispersion's lines are in the reciprocal axes of the conventional cell, and run from Γ up to the wave that doubles the primitive cell. A point with * is interpolated, which is least sure for the lowest branches, and can make a real mode imaginary, or an imaginary one real. On a superlattice under 10 Å across, a low mode with * can be off by half or more, as one was in our test of HfVGe.", "The remaining notes are on the crystal's structure and ground state.", "The magnetic order is undecided, since the lowest states are too close to rank with confidence."]}, "run_times": {"this_property": ["r²SCAN single point, 62 runs (spin-polarised): from 17 s (12 atoms, 512 k-points) to 7.4 min (72 atoms, 100 k-points) on 16 vCPUs, summing to 80 min.", "phonopy, phonon spectrum and thermal properties from given force constants (12 atoms): 2 s on 4 vCPUs (AMD EPYC).", "phonopy, phonon spectrum and thermal properties from given force constants (12 atoms): 2 s on 1 vCPU (Intel Xeon).", "phonopy, phonon density of states from given force constants (12 atoms): 1 s on 1 vCPU (Intel Xeon).", "phonopy, phonon dispersion from given force constants (12 atoms): 1 s on 1 vCPU (Intel Xeon).", "Together these used 21 vCPU-hours."]}}